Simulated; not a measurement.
{"title": "The residual resistivity of amorphous Ru54Si36O10", "composition, at.%": {"Ru": 54.3, "Si": 35.7, "O": 10.0}, "series": ["The residual resistivity of amorphous Ru–Si–O with Ru:Si about 3:2", "The residual resistivity of amorphous Ru–Si–O with about 10 at.% O"], "method": "The Kubo–Greenwood formula, summed by our own script on the levels and velocities of plane-wave PAW DFT in VASP 6.6.1, in r²SCAN, PBEsol and LDA, all on structures that PBEsol relaxed at 520 eV on 2×2×2 k-points. Each method has one self-consistent run on each cell, on 8 other inequivalent k-points, at 400 eV, with a Gaussian smearing of 0.1 eV and the PBE PAW datasets O, Si and Ru. The runs have no spin, and no moments were tried. A periodic cell conducts perfectly by itself, so each one's conductivity, as a mean over directions, was summed with an added scattering rate η of 0.1 to 0.5 eV (a Lorentzian's half width), and fitted to 1/(ρ + aη) + cη. The result is the cells' mean ρ, and the extrapolation is our own. The atoms are at rest, so it leaves out phonons, as well as grain boundaries, surfaces, spin–orbit coupling and localisation beyond the cell.", "structures found by": "Three glasses of 140 atoms in a cube were quenched on the learned potential PET-MAD-XS, which has no spin, with every mass set to 40 u. Each random packing was held at 4200 K for 4 ps, cooled to 1260 K at a fixed volume, in 20 ps, and then further at zero pressure. The learned potential PET-MAD relaxed its atoms, and PBEsol then relaxed those and its volume. That is a far faster quench than any real one, and a deposited film may be less dense, differently ordered, partly crystalline or of several phases.", "our tests": "We haven't tested the size of the glass's cell, or the speed of its quench.", "lab check": "This method missed its lab check on glasses. r²SCAN (or PBEsol, for one with moments) was off by a factor of 1.5 on average, where our limit for passing is 1.35, against the measured resistivities of 14 amorphous alloys of transition metals with Si, Al or N. It was too low for 12 of them, and sevenfold too low for the richest in Si. It also put two of Ti with Si in the wrong order, among three pairs that differ only in composition. All were of two elements, only one had N, and none had Cu, Ru, Rh, Ir, B, C, O or two transition metals.", "doubts": ["Some of these results are doubtful; see the notes after them."], "results": {"r²SCAN": {"the residual resistivity, in µΩ·cm": 259, "the same from each cell alone, µΩ·cm": [274, 232, 271], "the same from η of 0.2 to 0.6 eV, µΩ·cm": 251, "states at the Fermi level, per eV and atom": 0.54}, "PBEsol": {"the residual resistivity, in µΩ·cm": 241, "the same from each cell alone, µΩ·cm": [253, 218, 251], "the same from η of 0.2 to 0.6 eV, µΩ·cm": 234, "states at the Fermi level, per eV and atom": 0.6}, "LDA": {"the residual resistivity, in µΩ·cm": 238, "the same from each cell alone, µΩ·cm": [250, 216, 248], "the same from η of 0.2 to 0.6 eV, µΩ·cm": 231, "states at the Fermi level, per eV and atom": 0.6}}, "the methods' range, as % of their mean": 9, "each element's rough share of the states at the Fermi level within the atoms' spheres, in r²SCAN, %": {"Ru": 96, "Si": 3, "O": 1}, "the relaxed cells, in PBEsol": {"density, g/cm³": 8.38, "shortest and typical distance from an atom of the first element to the nearest of the second, Å": {"O–O": [2.27, 2.51], "O–Si": [1.6, 1.67], "O–Ru": [2.0, 2.77], "Si–Si": [2.37, 2.74], "Si–Ru": [2.22, 2.35], "Ru–Ru": [2.27, 2.6]}}, "the first cell": {"vectors, Å": [[12.295, 0.0, 0.0], [0.0, 12.295, 0.0], [0.0, 0.0, 12.295]], "atoms, Å": [["O", 10.47, 5.68, 11.07], ["O", 7.69, 9.43, 10.52], ["O", 0.88, 5.91, 11.44], ["O", 11.91, 8.25, 11.12], ["O", 1.72, 7.2, 1.1], ["O", 6.99, 7.53, 12.08], ["O", 8.09, 7.04, 8.03], ["O", 9.54, 7.67, 11.84], ["O", 7.94, 5.95, 10.51], ["O", 9.68, 10.14, 11.97], ["O", 11.7, 6.27, 9.25], ["O", 9.54, 5.07, 8.71], ["O", 11.48, 6.91, 1.29], ["O", 9.92, 8.08, 9.38], ["Si", 9.15, 0.23, 1.39], ["Si", 1.05, 8.99, 10.78], ["Si", 5.67, 11.6, 4.6], ["Si", 0.99, 2.06, 3.05], ["Si", 11.85, 2.6, 12.02], ["Si", 6.81, 3.1, 9.48], ["Si", 10.91, 4.8, 9.71], ["Si", 6.14, 3.01, 5.98], ["Si", 2.75, 3.59, 1.44], ["Si", 9.25, 11.63, 4.8], ["Si", 9.53, 8.89, 0.8], ["Si", 11.03, 5.74, 5.72], ["Si", 6.23, 8.73, 11.13], ["Si", 7.45, 6.35, 6.55], ["Si", 9.13, 7.24, 3.19], ["Si", 4.79, 5.34, 9.88], ["Si", 2.41, 6.19, 10.7], ["Si", 3.24, 10.29, 11.07], ["Si", 8.92, 2.99, 5.53], ["Si", 7.89, 12.09, 7.4], ["Si", 5.05, 12.27, 1.71], ["Si", 2.2, 12.23, 4.15], ["Si", 9.23, 2.52, 9.61], ["Si", 10.72, 7.29, 10.57], ["Si", 1.51, 9.5, 5.83], ["Si", 0.53, 6.1, 0.8], ["Si", 2.88, 1.61, 7.57], ["Si", 6.39, 4.46, 0.78], ["Si", 7.2, 10.28, 1.47], ["Si", 9.12, 8.52, 8.02], ["Si", 4.24, 5.94, 6.88], ["Si", 7.95, 5.56, 8.95], ["Si", 0.51, 6.62, 8.03], ["Si", 1.32, 3.45, 8.73], ["Si", 3.46, 2.56, 11.58], ["Si", 8.31, 6.45, 12.02], ["Si", 11.59, 12.27, 0.43], ["Si", 5.69, 11.52, 10.47], ["Si", 8.47, 10.89, 11.13], ["Si", 0.23, 10.19, 1.34], ["Si", 5.8, 1.83, 3.28], ["Si", 3.34, 3.36, 4.4], ["Si", 9.83, 3.68, 2.68], ["Si", 4.49, 7.09, 0.86], ["Si", 11.71, 10.86, 8.33], ["Si", 6.81, 5.71, 3.11], ["Si", 5.95, 9.0, 7.05], ["Si", 3.88, 9.37, 2.46], ["Si", 12.12, 2.54, 6.63], ["Si", 7.55, 2.32, 11.59], ["Ru", 4.28, 1.04, 5.42], ["Ru", 12.29, 7.58, 4.7], ["Ru", 2.11, 7.27, 6.36], ["Ru", 12.01, 8.76, 7.12], ["Ru", 10.25, 1.01, 6.37], ["Ru", 5.87, 5.21, 5.22], ["Ru", 1.32, 11.38, 11.88], ["Ru", 10.77, 11.36, 2.64], ["Ru", 5.02, 10.17, 0.35], ["Ru", 0.38, 4.0, 1.75], ["Ru", 11.77, 0.65, 4.26], ["Ru", 9.84, 10.54, 6.92], ["Ru", 7.29, 10.13, 8.54], ["Ru", 7.37, 7.95, 1.82], ["Ru", 11.57, 2.58, 9.64], ["Ru", 3.85, 3.6, 6.62], ["Ru", 7.13, 0.94, 5.39], ["Ru", 4.79, 4.35, 2.66], ["Ru", 1.71, 1.9, 5.36], ["Ru", 9.36, 1.43, 3.75], ["Ru", 7.16, 7.75, 4.67], ["Ru", 0.54, 0.81, 7.97], ["Ru", 3.45, 1.72, 2.81], ["Ru", 1.52, 1.5, 0.75], ["Ru", 1.49, 3.78, 11.26], ["Ru", 11.68, 3.41, 4.31], ["Ru", 10.33, 3.85, 7.09], ["Ru", 0.95, 5.45, 4.04], ["Ru", 5.28, 11.43, 7.02], ["Ru", 3.38, 5.69, 4.63], ["Ru", 4.92, 7.11, 3.1], ["Ru", 8.0, 2.29, 1.56], ["Ru", 7.28, 12.16, 2.9], ["Ru", 11.01, 5.78, 2.97], ["Ru", 3.61, 10.43, 4.68], ["Ru", 11.1, 1.79, 1.85], ["Ru", 2.69, 5.83, 2.21], ["Ru", 3.73, 3.08, 9.3], ["Ru", 1.71, 1.23, 10.32], ["Ru", 11.86, 12.21, 10.28], ["Ru", 3.48, 9.45, 7.16], ["Ru", 8.82, 5.49, 4.77], ["Ru", 2.28, 9.09, 0.73], ["Ru", 4.16, 4.93, 12.15], ["Ru", 7.03, 12.28, 0.16], ["Ru", 2.33, 8.09, 8.96], ["Ru", 2.55, 11.74, 6.75], ["Ru", 2.51, 7.97, 3.87], ["Ru", 3.63, 0.27, 11.98], ["Ru", 4.92, 7.32, 8.57], ["Ru", 2.73, 11.48, 1.93], ["Ru", 4.01, 7.88, 11.07], ["Ru", 3.75, 0.11, 9.24], ["Ru", 6.0, 9.6, 3.44], ["Ru", 8.06, 2.23, 7.64], ["Ru", 7.43, 3.4, 3.81], ["Ru", 5.3, 2.31, 0.84], ["Ru", 0.96, 10.14, 3.61], ["Ru", 4.6, 7.86, 5.49], ["Ru", 8.78, 9.62, 3.42], ["Ru", 11.15, 8.62, 2.46], ["Ru", 6.11, 4.64, 7.96], ["Ru", 5.49, 1.55, 10.6], ["Ru", 0.1, 11.5, 5.99], ["Ru", 2.6, 5.46, 8.47], ["Ru", 0.82, 4.72, 6.48], ["Ru", 9.77, 1.19, 11.56], ["Ru", 7.71, 0.37, 9.8], ["Ru", 10.01, 0.38, 8.78], ["Ru", 9.77, 7.92, 5.74], ["Ru", 5.51, 1.63, 7.9], ["Ru", 7.42, 10.29, 5.68], ["Ru", 8.43, 5.23, 1.67], ["Ru", 1.67, 10.71, 9.18], ["Ru", 4.61, 9.8, 9.28], ["Ru", 11.03, 9.78, 4.76]]}, "notes_on_the_results": {"doubts": ["Its elements have begun to part, on the scale of the whole cell, so the value may depend on the cell's size."]}, "run_times": ["melting and quenching, on the learned potential PET-MAD-XS, 3 runs (140 atoms): 746 to 776 s each on 4 vCPUs (Intel Xeon).", "relaxations with the learned potential PET-MAD, and not DFT, 3 runs (140 atoms): 57 to 66 s each on 4 vCPUs (AMD EPYC).", "PBEsol relaxation, in VASP, 8 runs (140 atoms): 370 to 3,227 s each on 32 vCPUs (AMD EPYC, Intel Xeon).", "r²SCAN single point with optical matrix elements, in VASP, 3 runs (140 atoms): 1,235 to 1,474 s each on 32 vCPUs (AMD EPYC, Intel Xeon).", "PBEsol single point with optical matrix elements, in VASP, 3 runs (140 atoms): 553 to 810 s each on 32 vCPUs (AMD EPYC).", "LDA single point with optical matrix elements, in VASP, 3 runs (140 atoms): 628 to 957 s each on 32 vCPUs (AMD EPYC, Intel Xeon)."]}